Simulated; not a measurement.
{"formula": "Ba2Pd4ZnSb3", "space_group": "P-4m2", "property": "optical response and colour of a metal", "method": {"name": "r²SCAN", "program": "dft", "known_error": "In our tests on 21 metals, its reflectance near 633 nm missed the measured one by 4 percentage points in the median, but by 19 to 28 in copper, TiN and AuAl₂, and in an earlier test by 38 in VN."}, "notes": ["The spectrum is that of independent particles, without local fields or spin–orbit coupling. The free electrons' damping isn't calculated, but taken as 0.1 eV. The transitions between bands are smeared by 0.1 eV, and their lifetimes, which would smooth peaks and dips, are left out.", "A reflectance is a flat surface's at normal incidence, and the colour is that of its mirror reflection in daylight. They and ε are means over polarisations. The film is free-standing and has that mean ε, and the sunlight is AM1.5G. The sphere is far smaller than the wavelength, and a value for a range is a mean over photon energy.", "The lowest plasmon is taken as the first energy at which ε₁ rises through zero with an ε₂ under 2, or under 5 if that zero is sharp. The strongest peak of energy loss can lie far higher. Over 8 eV ε₁ often grazes zero, so the plasmon can be many eV wide, and another zero could have counted. Its energy hasn't been tested against measurement."], "values": {"unscreened_plasma_energy_of_free_electrons_eV": 3.9, "least_unscreened_plasma_energy_over_polarisations_eV": 2.78, "polarisation_of_plasmon_and_onset": "across c", "lowest_plasmon_eV": 11.91, "interband_onset_eV": null, "reflectance_percent": {"450 nm": 31, "550 nm": 46, "633 nm": 60, "650 nm": 59}, "permittivity_at_633_nm": {"ε1": -6.3, "ε2": 11}, "interband_ε2": {"0.5 eV": 53, "0.75 eV": 24, "1 eV": 22, "1.25 eV": 20, "1.5 eV": 18, "2 eV": 9.3, "3 eV": 6.7, "5 eV": 6.4}, "plasmonic_quality_−ε1/ε2_at_633_nm": 0.6, "colour_CIELAB": {"L*": 74, "a*": 11, "b*": 19, "C*": 22}, "sunlight_absorbed_by_an_opaque_piece_percent": 45, "daylight_through_a_10_nm_film_percent": 52, "width_of_hyperbolic_range_eV": 0.0, "absorption_of_a_small_sphere_in_water_um2_per_um3": {"400 to 700 nm": 28, "700 to 1350 nm": 7.6}, "mean_interband_ε2_from_800_to_2500_nm": 24}, "structure": {"cell": {"a": 4.716, "c": 10.616}, "sites": [["Ba", "2g", 0, 0.5, 0.2491], ["Pd", "1a", 0, 0, 0], ["Pd", "1b", 0.5, 0.5, 0], ["Pd", "2g", 0, 0.5, 0.6153], ["Zn", "1c", 0.5, 0.5, 0.5], ["Sb", "1d", 0, 0, 0.5], ["Sb", "2g", 0, 0.5, 0.8737]], "relaxed_in": "r²SCAN", "starting_structure": "a calculated one from the Alexandria database"}, "ground_state": {"method": "r²SCAN", "program": "dft", "energy_above_hull_meV_per_atom": 36, "magnetic_order": "none"}, "notes_on_the_results": {"notes": ["The free electrons' plasma energy is 3.90 eV (4.4 across c and 2.8 along c). The plasmon is given for light polarised across c, where the crystal conducts best. That polarisation's ε₁ first rises through zero at 2.31 eV, but with an ε₂ of 5.9 that is too damped to count as a plasmon. The lowest zero that is sharp, or has little loss, is the plasmon at 11.91 eV.", "Up to 8 eV, the mean ε₂ of the transitions between bands has a local peak of 7.5 at 3.3 eV. For light polarised across c, the ε₂ of the transitions between bands is already over 1 at 0.3 eV, the lowest energy that is looked at, so no onset is given. A clear window, in which it stays under 1 just above the plasmon, is looked for only where the plasmon lies under 5 eV.", "At 633 nm, by axis, ε is −5.1 + 12i across c and −8.7 + 7.8i along c. Depending on the polarisation, it reflects 56% across c and 68% along c, a contrast of 12 points.", "Between 0.5 and 5 eV, a small sphere of it in water absorbs with its most prominent peak at 2.30 eV, where its cross-section for each volume is 46 μm² per μm³ and ε is −3.3 + 3.3i for the polarisation that absorbs most. By 5 eV that cross-section has risen further, to 58. The sphere's plasmon needs ε₁ near −3.5 and a small ε₂.", "From 6.39 eV to 6.68 eV, ε₁ is negative for one polarisation and positive for another, and that is the widest of several such stretches. But to count as hyperbolic it has to be larger in size than ε₂ in both, and no such range is 0.05 eV wide. Within that stretch it comes nearest at 6.52 eV, where ε is −0.17 + 5.1i across c and 0.43 + 4.8i along c."]}, "run_times": {"this_property": ["r²SCAN single point with independent-particle optics (10 atoms, 256 k-points, 128-point k-mesh for the optics, 174 bands, k·p interpolation between the k-points): 2.3 min on 4 vCPUs (AMD EPYC)."]}}